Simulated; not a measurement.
{"formula": "BaSb2B2O7", "space_group": "R32", "property": "point defect", "of": {"defect": "N on O's site", "site": ["O", "18f", 0.0282, 0.5672, 0.0749]}, "method": {"name": "r²SCAN supercell at one k-point, searched from several starting structures in PBEsol, corrected for its size, and set against HSE06's band edges", "program": "VASP 6.6.1, with our DFT code for the band edges and the permittivity, and pydefect 0.10.1 for the correction", "known_error": "Twenty-four acceptors' levels were 0.26 eV from measured ones on average, and mostly too deep; formation energies were 0.5 eV off for Schottky and Frenkel pairs, nearly all in halides, and a like calculation of neutral oxygen vacancies was 0.8 eV off."}, "notes": ["Each charge's spin was chosen at a k-point that splits degenerate levels, and in PBEsol unless another came close there, so a higher one may be the true one. Only the nearest neighbours are listed, so longer bonds may be left out.", "The remaining notes are on the crystal's structure and ground state.", "The gap in r²SCAN is typically 20 to 30% too narrow, by our tests."], "caution": "Some of these results are doubtful; see the notes after them.", "values": {"stable_charges": null, "transition_levels": null, "formation_energy_with_fermi_level_at_valence_band_top_eV": null, "formation_energy_with_fermi_level_in_mid_gap_eV": null}, "structure": {"cell": {"a": 5.102, "c": 22.035}, "sites": [["Ba", "3a", 0, 0, 0], ["Sb", "6c", 0, 0, 0.209], ["B", "6c", 0, 0, 0.4337], ["O", "3b", 0, 0, 0.5], ["O", "18f", 0.0282, 0.5672, 0.0749]], "relaxed_in": "r²SCAN", "starting_structure": "a calculated one, made by putting other elements into a structure from the Materials Project or the Crystallography Open Database and relaxing it with the learned potential PET-OMat"}, "ground_state": {"method": "r²SCAN", "program": "our DFT code", "energy_above_hull_meV_per_atom": 8, "magnetic_order": "none"}, "notes_on_the_results": {"notes": ["Charges from +3 to −1 were calculated, in a supercell of 72 atoms whose images lie 10.2 Å apart. There, at one mean-value k-point, away from Γ, VASP relaxed 18 defect structures with PBEsol, and then, with r²SCAN, the best at each charge that the defect held. A relaxation stops, often at its first step in the second functional, once it is predicted to gain under 4 meV more in the first or 8 meV in the second, and that gain is counted. One that runs out of steps may have up to 50 meV left. The size correction (after Kumagai and Oba) uses a static permittivity of 12.1 to 14.1 by axis. Of two sites it is on the one that is lowest at a charge of −1, by 0.02 eV in PBEsol. Its other charges were started only there, and on another site its levels may differ.", "The band edges are HSE06's, by our DFT code, 3.6 eV apart. Aligned by the mean electrostatic potential, HSE06's valence-band top lies 0.48 eV below r²SCAN's, and its conduction-band bottom 0.18 eV above r²SCAN's, whose gap is 2.93 eV with the supercell's settings. These values leave out spin–orbit coupling, which hardly changes the ground state's gap. Unless it is said below, a deep level stays put while those edges move, so its depth changes by that edge's shift.", "The defect's levels aren't settled, since at a charge of +1 the whole cell rearranged. Started from the same rearrangement, the perfect supercell gains nothing that matters in PBEsol, so the rearrangement is the defect's own, and reaches too far for this cell.", "The study goes on without counting those runs of the defect, so none of the numbers below is settled. As the Fermi level rises through the gap, the defect's charge goes from +3 to +2, then +1, then 0, then −1. (+3/+2) lies 0.41 eV above the valence-band top and 3.18 eV below the conduction-band bottom. (+2/+1) lies 0.48 eV above the valence-band top and 3.11 eV below the conduction-band bottom. (+1/0) lies 0.58 eV above the valence-band top and 3.00 eV below the conduction-band bottom. (0/−1) lies 1.73 eV above the valence-band top and 1.86 eV below the conduction-band bottom. A missing state could only deepen the acceptor level.", "At a charge of −1, it has 1 B at 1.48 Å and 1 Sb at 1.93 Å, where O had 1 B at 1.49 Å and 1 Sb at 1.95 Å. At a charge of 0, with one unpaired electron and 75% of the atoms' spin on one N, it has 1 B at 1.54 Å and 1 Sb at 2.02 Å, where O had 1 B at 1.49 Å and 1 Sb at 1.95 Å. At a charge of +1, with two unpaired electrons and 59% of the atoms' spin on one N, it has 1 B at 1.55 Å and 1 Sb at 2.07 Å, where O had 1 B at 1.49 Å and 1 Sb at 1.95 Å, and lies 0.3 Å off the site. At a charge of +2, with one unpaired electron and 63% of the atoms' spin on two Sb, one N and one O, it has 1 B at 1.72 Å and 2 Sb at 2.05 Å, where O had 1 B at 1.49 Å and 1 Sb at 1.95 Å, and lies 1.4 Å off the site, and 3 O atoms have moved 0.7 Å off their sites. At a charge of +3, it has 1 B at 1.82 Å and 2 Sb at 1.98 to 2.04 Å, where O had 1 B at 1.49 Å and 1 Sb at 1.95 Å, and lies 1.5 Å off the site, and one Sb atom has moved 0.8 Å away from the defect's site.", "Formation energy, not settled: 3.39 eV with the Fermi level in mid-gap (1.98 eV at the valence-band top and 1.59 eV at the conduction-band bottom), under the conditions of growth that favour the defect most, with chemical potentials, counted from the elements at 0 K, of −1.03 eV for N and −2.34 eV for O, in equilibrium with N₂ gas at 1000 K and 1 bar, elemental Sb and solid Sb₂O₃ from the Materials Project. These energies put the crystal 8 meV per atom above its competing phases of other formulas, which is within the functional's error, so it is taken as level with them, which narrows the chemical potentials' range or fixes them.", "At a charge of 0 the defect can capture an electron from the conduction-band bottom, which frees 1.86 eV. Its luminescence isn't settled, since its levels aren't, so these numbers are only for information. The atoms then move, by 5.0 amu^½ Å in mass-weighted distance, and give 0.88 eV to phonons, so the emission peaks at 0.98 eV. Of that relaxation, 0.34 eV is the correction for the cell's size, mostly for the ions' polarisation beyond it. The motion and its forces are only those within the cell. By the forces that set off that motion, the phonons' mean energy is 74 meV, and so the Huang–Rhys factor is 12. That makes the band 0.60 eV wide at half its height in the cold, and 0.64 eV at 300 K. The two states' parabolas cross 0.27 eV up, which is the classical barrier to capture without light. Any error in HSE06's gap passes into these energies.", "At a charge of +1 at least one starting structure didn't settle, or rearranged the whole cell, and is left out.", "These further numbers aren't settled. Another state at a charge of +1 isn't counted, since the whole cell rearranged. If it is counted, then by r²SCAN's own states, at +3, +2, +1, 0 and −1, (+3/+1) lies 0.36 eV above the valence-band top, and (+1/0) lies 0.76 eV above the valence-band top."]}, "run_times": {"this_property": ["Our DFT code, r²SCAN single point (12 atoms, 64 k-points): 6 s on 4 vCPUs (AMD EPYC).", "Our DFT code, HSE06 single point with band energies (12 atoms, 64 k-points, bands at 4 k-points): 79 s on 16 vCPUs (Intel Xeon).", "Our DFT code, r²SCAN single point with band energies (12 atoms, 108 k-points, bands at 4 k-points): 10 s on 4 vCPUs (Intel Xeon).", "Our DFT code, r²SCAN DFPT Γ-point phonons, permittivity and Born charges with their ground state (12 atoms, 64 k-points, further k-points of its own for the field's response): 96 s on 4 vCPUs (Intel Xeon Platinum 8175M).", "Our DFT code, r²SCAN DFPT Γ-point phonons with their ground state (12 atoms, 196 k-points): 26 s on 16 vCPUs (Intel Xeon).", "pydefect, finite-size charge corrections, 25 runs: 2 to 3 s each on 4 vCPUs, summing to 57 s.", "Its runs, timed or not, include those on the perfect crystal, and any on an element, but not those behind its hull of competing phases."]}}